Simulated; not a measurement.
{"formula": "TlFe2S2", "space_group": "Cmcm", "property": "surface energy and band edges", "of": {"face": "(1 5 0)", "termination": "S, with TlFe2 at 0.48 Å beneath it as cut"}, "method": {"name": "r²SCAN on a slab, with HSE06 for the band edges that are marked so", "program": "dft", "known_error": "Magnets with a gap are untested, and on ten faces of other crystals ionisation energies were on average 0.8 eV too low in r²SCAN and 0.4 eV off in HSE06, and up to 1.7 and 1.1 too low."}, "notes": ["The slab was started in the crystal's magnetic order, and no other was tried at the face.", "The band edges given are the crystal's own.", "The surface stress is rough: in our test on one face of a metal, it went from 0.8 to 1.9 N/m with the mesh and the thickness.", "The moments are sizes, for each element's outermost atoms, however deep those lie. Each is within a sphere whose radius is about 0.4 of its atom's shortest bond, so a change in that bond at the face changes the value by that alone.", "The cut parts a slightly buckled plane of atoms, and a face that ends in the whole plane can have very different values.", "The cut breaks 20.0 Tl–S (3.24 to 3.48 Å) and 5.0 Fe–S (2.38 Å) bonds per nm², besides 2.5 Fe–Fe (2.49 Å) and 2.5 Tl–Tl (3.78 Å) contacts, for the two new faces together.", "The slab's atoms weren't shaken in DFT, so any distortion that orders the orbitals at the face may have been missed. In our tests with a U on six faces whose ions have a choice of orbitals, shaking lowered two surface energies, by 12 and 23%.", "The slab is bare and stoichiometric. A learned potential (PET-OMat) chose its cut and starting positions, from which r²SCAN relaxed it, with its middle held. A reconstruction may have been missed.", "The remaining notes are on the crystal's structure and ground state.", "In square sheets of Fe in tetrahedra, r²SCAN gives moments that are too large, and often a gap. Real crystals with such sheets are mostly metals, with smaller moments or, as in FeSe and LiFeAs, no magnetic order.", "r²SCAN can choose the wrong magnetic order, or give one to a crystal that really has none.", "r²SCAN puts the magnetic metals Cr, Fe and Co too low in energy beside many of their compounds, so this crystal's energy above the hull may be too high."], "caution": "Some of these results are doubtful; see the notes after them.", "structure": {"cell": {"a": 5.352, "b": 13.773, "c": 5.327}, "sites": [["Tl", "4c", 0, 0.2444, 0.25], ["Fe", "8e", 0.2325, 0, 0], ["S", "4c", 0, 0.5935, 0.25], ["S", "4c", 0, 0.8894, 0.25]], "relaxed_in": "r²SCAN", "starting_structure": "a calculated one from the Materials Project", "slab": {"atoms": 100, "thickness_A": 24.5, "surface_cell": {"a": 5.33, "b": 15.04, "gamma": 90.0}}}, "values": {"surface_energy_J_per_m2": 0.5, "ionisation_energy_eV": 4.12, "electron_affinity_eV": 3.86, "ionisation_energy_hse06_eV": 4.8, "electron_affinity_hse06_eV": 3.52, "work_function_eV": 4.05, "gap_at_face_eV": 0.0, "tensile_surface_stress_averaged_over_directions_N_per_m": 0.1, "outer_atoms_move_out_from_slab_middle_A": {"S": -0.11}, "moment_within_spheres_of_topmost_atoms_μB": {"Fe": 2.68}, "their_moment_within_spheres_in_the_crystal_μB": {"Fe": 2.94}}, "ground_state": {"method": "r²SCAN", "program": "dft", "energy_above_hull_meV_per_atom": 19, "magnetic_order": "antiferromagnetic", "kind_of_order_is_decided_in_this_method": false}, "notes_on_the_results": {"notes": ["Relaxing moves Tl atoms by up to 1.2 Å, so the values are of a face that has rearranged, and may no longer end as it was cut.", "The slab has no gap. That may be because its faces have states of their own, but also because its d or f electrons have filled other orbitals than in the crystal, so all its values are doubtful.", "HSE06 was run on a mesh that is coarse for a slab with no gap, so its band edges are less sure.", "The values leave out spin–orbit coupling, which takes the crystal's gap from 0.26 to 0.21 eV, and can move both band edges.", "Another cut of this face gives 0.49 J/m².", "The remaining notes are on the crystal's structure and ground state.", "The crystal's relaxation began in space group I4/mmm with 5 atoms in the primitive cell, and didn't keep that symmetry.", "The magnetic order is undecided, since the states that were compared may fill their orbitals differently.", "Against the structure on which the magnetic orders were first compared, the lowest one's relaxation strains the crystal by up to 2.0% and shifts atoms by up to 0.16 Å."]}, "run_times": {"this_property": ["The learned potential PET-OMat, first guess at the structure, which DFT may not use (20 atoms): 7 s on 4 vCPUs (Intel Xeon).", "The learned potential PET-OMat, screening and relaxations of candidate slabs, 6 runs: from 16 s (at most 96 atoms) to 8.7 min (at most 96 atoms, 10 faces) on 16 vCPUs (AMD EPYC), summing to 23 min.", "r²SCAN relaxation in a fixed cell, 12 runs (spin-polarised, cell with vacuum): from 4.9 min (60 atoms, 21 k-points, 5 steps) to 21 min (80 atoms, 12 k-points, 9 steps) on 16 vCPUs (Intel Xeon), summing to 2.3 h.", "r²SCAN relaxation in a fixed cell, 2 runs (12 k-points, spin-polarised, cell with vacuum, 7 steps): 12 min (160 atoms) and 22 min (120 atoms) on 32 vCPUs (Intel Xeon).", "r²SCAN single point, 20 runs (spin-polarised): from 21 s (20 atoms, 108 k-points) to 15 min (80 atoms, 30 k-points, cell with vacuum) on 16 vCPUs (Intel Xeon), summing to 2.0 h.", "r²SCAN single point, 3 runs (spin-polarised, cell with vacuum): from 17 min (160 atoms, 24 k-points) to 41 min (120 atoms, 30 k-points) on 32 vCPUs (Intel Xeon), summing to 78 min.", "r²SCAN single point with band energies, 3 runs (spin-polarised): from 9 s (20 atoms, 60 k-points, bands at 1 k-point) to 36 min (100 atoms, 44 k-points, bands at 18 k-points, cell with vacuum) on 16 vCPUs (Intel Xeon), summing to 64 min.", "r²SCAN single point with band energies (20 atoms, 24 k-points, bands at 1 k-point, spin-polarised): 27 s on 4 vCPUs (Intel Xeon).", "r²SCAN single point with band energies, 2 runs (bands at 14 k-points, spin-polarised, cell with vacuum): 22 min (160 atoms, 24 k-points) and 27 min (120 atoms, 30 k-points) on 32 vCPUs (Intel Xeon).", "HSE06 single point with band energies (20 atoms, 24 k-points, bands at 7 k-points, spin-polarised): 1.9 min on 16 vCPUs (Intel Xeon).", "HSE06 single point, 5 runs (spin-polarised, cell with vacuum): from 13 min (80 atoms, 4 k-points) to 42 min (100 atoms, 4 k-points) on 32 vCPUs, summing to 1.9 h.", "Together these used 239 vCPU-hours.", "These runs were for 5 cuts of its faces together."]}}